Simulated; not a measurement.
{"formula": "SrCu2(BO3)2", "space_group": "I-42m", "property": "Raman spectrum", "method": {"name": "harmonic modes at Γ, from force constants by displacements in r²SCAN, and Born charges and Raman tensors by perturbation theory in PBEsol, with Placzek's formula for a powder's areas at 532 nm and 300 K, off resonance", "program": "The DFT code, with our own scripts for the modes, their symmetries and their areas", "known_error": "In our tests on 11 magnets with a gap, ten of them with a U, half of 62 measured Raman lines were met within 1.2%, and nine in ten within 3.8%."}, "notes": ["Strongest means of largest area. Widths aren't calculated, and a narrow line may stand taller.", "At third order the DFT code takes a magnet only in a GGA without a U, whose gap is usually far too narrow, and the response may then be several times too large. So the lines' areas, the permittivity and any longitudinal frequency are unsettled, and nothing that rests on them counts as a value.", "Only a few kinds of bond are examined in naming a mode's motion, so it may also stretch others.", "The magnetic order has less symmetry than the atoms, and the modes are averaged over its domains, so any splitting that it causes is left out.", "Polar modes are given at their transverse frequencies, with only the Raman area that is scattered within about 15 cm⁻¹ of those. Their longitudinal and oblique waves scatter at other frequencies, and are left out of the lines, the total and the shares.", "Scattering by magnons is left out.", "The remaining notes are on the crystal's structure and ground state.", "A non-collinear magnetic order, of which none was calculated, may be lower.", "r²SCAN can choose the wrong magnetic order, or give one to a crystal that really has none."], "caution": "Some of these results are doubtful; see the notes after them.", "values": {"lines_allowed_by_symmetry": 40, "strongest_line_cm-1": null, "strongest_line_percent_of_area": null, "strongest_line_efficiency_1e-9_per_cm_per_sr": null, "total_efficiency_1e-9_per_cm_per_sr": null, "lines": [{"frequency_cm-1": 42, "symmetry": "A1", "area_percent_of_strongest": null, "kinetic_energy_and_motion": "Cu 71%, O 28%"}, {"frequency_cm-1": 80, "symmetry": "E", "area_percent_of_strongest": null, "kinetic_energy_and_motion": "Sr 55%, Cu 23%, O 17%"}, {"frequency_cm-1": 90, "symmetry": "B2", "area_percent_of_strongest": null, "kinetic_energy_and_motion": "Sr 45%, O 40%"}, {"frequency_cm-1": 108, "symmetry": "E", "area_percent_of_strongest": null, "kinetic_energy_and_motion": "O 78%, Sr 16%"}, {"frequency_cm-1": 111, "symmetry": "A1", "area_percent_of_strongest": null, "kinetic_energy_and_motion": "O 79%, B 18%; shifts BO₃ groups"}, {"frequency_cm-1": 115, "symmetry": "E", "area_percent_of_strongest": null, "kinetic_energy_and_motion": "Cu 62%, Sr 27%"}, {"frequency_cm-1": 117, "symmetry": "B1", "area_percent_of_strongest": null, "kinetic_energy_and_motion": "Cu 56%, O 36%"}, {"frequency_cm-1": 137, "symmetry": "E", "area_percent_of_strongest": null, "kinetic_energy_and_motion": "Sr 67%, Cu 17%"}, {"frequency_cm-1": 145, "symmetry": "B2", "area_percent_of_strongest": null, "kinetic_energy_and_motion": "O 57%, Sr 22%, Cu 21%; turns BO₃ groups"}, {"frequency_cm-1": 159, "symmetry": "E", "area_percent_of_strongest": null, "kinetic_energy_and_motion": "O 89%; turns BO₃ groups"}, {"frequency_cm-1": 192, "symmetry": "A1", "area_percent_of_strongest": null, "kinetic_energy_and_motion": "Cu 54%, O 37%"}, {"frequency_cm-1": 208, "symmetry": "B2", "area_percent_of_strongest": null, "kinetic_energy_and_motion": "O 52%, Cu 28%; shifts BO₃ groups"}, {"frequency_cm-1": 212, "symmetry": "E", "area_percent_of_strongest": null, "kinetic_energy_and_motion": "Cu 73%, O 26%"}, {"frequency_cm-1": 227, "symmetry": "E", "area_percent_of_strongest": null, "kinetic_energy_and_motion": "O 74%"}, {"frequency_cm-1": 265, "symmetry": "A1", "area_percent_of_strongest": null, "kinetic_energy_and_motion": "O 73%, Cu 26%; turns BO₃ groups"}, {"frequency_cm-1": 278, "symmetry": "B1", "area_percent_of_strongest": null, "kinetic_energy_and_motion": "O 99%; turns BO₃ groups"}, {"frequency_cm-1": 310, "symmetry": "E", "area_percent_of_strongest": null, "kinetic_energy_and_motion": "O 68%, B 23%; shifts BO₃ groups"}, {"frequency_cm-1": 313, "symmetry": "B2", "area_percent_of_strongest": null, "kinetic_energy_and_motion": "Cu 78%, O 20%"}, {"frequency_cm-1": 317, "symmetry": "B1", "area_percent_of_strongest": null, "kinetic_energy_and_motion": "O 48%, Cu 36%, B 16%"}, {"frequency_cm-1": 375, "symmetry": "B1", "area_percent_of_strongest": null, "kinetic_energy_and_motion": "O 95%; turns BO₃ groups"}, {"frequency_cm-1": 418, "symmetry": "E", "area_percent_of_strongest": null, "kinetic_energy_and_motion": "O 60%, Cu 31%; shifts BO₃ groups"}, {"frequency_cm-1": 438, "symmetry": "E", "area_percent_of_strongest": null, "kinetic_energy_and_motion": "O 78%, Cu 21%; turns BO₃ groups"}, {"frequency_cm-1": 439, "symmetry": "B2", "area_percent_of_strongest": null, "kinetic_energy_and_motion": "O 67%, Cu 17%, B 16%; shifts BO₃ groups"}, {"frequency_cm-1": 474, "symmetry": "A1", "area_percent_of_strongest": null, "kinetic_energy_and_motion": "O 50%, Cu 44%; stretches Cu–O"}, {"frequency_cm-1": 659, "symmetry": "E", "area_percent_of_strongest": null, "kinetic_energy_and_motion": "O 91%; bends BO₃ groups"}, {"frequency_cm-1": 660, "symmetry": "B1", "area_percent_of_strongest": null, "kinetic_energy_and_motion": "O 95%; bends BO₃ groups"}, {"frequency_cm-1": 676, "symmetry": "E", "area_percent_of_strongest": null, "kinetic_energy_and_motion": "O 91%; bends BO₃ groups"}, {"frequency_cm-1": 678, "symmetry": "B2", "area_percent_of_strongest": null, "kinetic_energy_and_motion": "B 78%, O 22%; bends BO₃ groups"}, {"frequency_cm-1": 678, "symmetry": "A1", "area_percent_of_strongest": null, "kinetic_energy_and_motion": "B 80%, O 20%; bends BO₃ groups"}, {"frequency_cm-1": 686, "symmetry": "B2", "area_percent_of_strongest": null, "kinetic_energy_and_motion": "O 88%; bends BO₃ groups"}, {"frequency_cm-1": 692, "symmetry": "A1", "area_percent_of_strongest": null, "kinetic_energy_and_motion": "O 85%; bends BO₃ groups"}, {"frequency_cm-1": 708, "symmetry": "E", "area_percent_of_strongest": null, "kinetic_energy_and_motion": "B 78%, O 22%; bends BO₃ groups"}, {"frequency_cm-1": 937, "symmetry": "E", "area_percent_of_strongest": null, "kinetic_energy_and_motion": "O 99%; stretches B–O symmetrically"}, {"frequency_cm-1": 958, "symmetry": "A1", "area_percent_of_strongest": null, "kinetic_energy_and_motion": "O 99%; stretches B–O symmetrically"}, {"frequency_cm-1": 958, "symmetry": "B2", "area_percent_of_strongest": null, "kinetic_energy_and_motion": "O 98%; stretches B–O symmetrically"}, {"frequency_cm-1": 1203, "symmetry": "B1", "area_percent_of_strongest": null, "kinetic_energy_and_motion": "B 72%, O 28%; stretches B–O antisymmetrically"}, {"frequency_cm-1": 1240, "symmetry": "E", "area_percent_of_strongest": null, "kinetic_energy_and_motion": "B 73%, O 27%; stretches B–O antisymmetrically"}, {"frequency_cm-1": 1332, "symmetry": "E", "area_percent_of_strongest": null, "kinetic_energy_and_motion": "B 75%, O 24%; stretches B–O antisymmetrically"}, {"frequency_cm-1": 1353, "symmetry": "A1", "area_percent_of_strongest": null, "kinetic_energy_and_motion": "B 72%, O 28%; stretches B–O antisymmetrically"}, {"frequency_cm-1": 1379, "symmetry": "B2", "area_percent_of_strongest": null, "kinetic_energy_and_motion": "B 72%, O 28%; stretches B–O antisymmetrically"}], "optical_modes_by_where_symmetry_allows_them": {"Raman": "9A1 + 6B1", "Raman and infrared": "9B2 + 16E", "neither Raman nor infrared": "7A2"}, "mean_electronic_permittivity_in_PBEsol": null}, "structure": {"cell": {"a": 8.999, "c": 6.68}, "sites": [["Sr", "4c", 0, 0.5, 0], ["Cu", "8i", 0.1148, 0.1148, 0.2232], ["B", "8i", 0.2042, 0.2042, 0.7582], ["O", "8i", 0.0982, 0.0982, 0.7872], ["O", "16j", 0.1462, 0.328, 0.2447]], "relaxed_in": "r²SCAN", "starting_structure": "a calculated one from the Materials Project"}, "ground_state": {"method": "r²SCAN", "program": "dft", "energy_above_hull_meV_per_atom": 35, "magnetic_order": "antiferromagnetic"}, "notes_on_the_results": {"notes": ["Its lines under 50 cm⁻¹ aren't counted among the strongest, in the shares or in the efficiencies. They lie close to the laser's own line, and their areas go nearly as the inverse square of an unsure frequency. As calculated, and in percent of the strongest line above 50 cm⁻¹, the area is 10 at 42 cm⁻¹.", "By the unsettled areas, the line of largest area above 50 cm⁻¹, at 192 cm⁻¹ and of symmetry A1, has an efficiency of 2977 × 10⁻⁹ per cm and steradian, and 24% of the area of all the transverse lines above 50 cm⁻¹. Together, they have 12398 × 10⁻⁹ per cm and steradian.", "In the vibration at 192 cm⁻¹, with the largest move of an atom taken as 0.1 Å, the first-order changes of length include 0.00 to +0.02 Å for Cu–O (1.92 to 1.94 Å long) and −0.02 to +0.01 Å for Sr–O (2.61 to 2.65 Å long, and changing most at 2.65).", "For the three strongest lines above 50 cm⁻¹ by the unsettled areas, the sites with at least 15% of the kinetic energy are: Cu (54%) and O2 (27%) in the A1 line at 192 cm⁻¹; Cu (44%) and O2 (40%) in the A1 line at 474 cm⁻¹; O2 (62%) and O1 (36%) in the B2 line at 958 cm⁻¹. An element's sites are numbered in the structure's order.", "With a least direct gap of only 0.59 eV in PBEsol, the Raman strengths are rough, and in our test a gap of 1.2 eV gave ZnO the wrong strongest line. They grow fast as a gap narrows, so any error in the gap shows in them, and a laser of 2.33 eV that is near the real gap, or above it, gives other strengths, by resonance.", "A separate calculation of its harmonic spectrum, by frozen waves, found no imaginary mode at its own wavevectors.", "The remaining notes are on the crystal's structure and ground state.", "The crystal's relaxation began in space group I4cm with 22 atoms in the primitive cell, and didn't keep that symmetry.", "Without a U, the gap in r²SCAN of a compound with moments on an open d shell can be several times too narrow."]}, "run_times": {"this_property": ["r²SCAN finite-difference Γ-point phonons with their ground state (44 atoms, 30 k-points, spin-polarised): 34 min on 16 vCPUs (AMD EPYC).", "PBEsol single point (44 atoms, 16 k-points, spin-polarised): 46 s on 4 vCPUs (Intel Xeon).", "PBEsol single point, 2 runs (44 atoms, spin-polarised): 20 s (30 k-points) and 53 s (96 k-points) on 16 vCPUs (Intel Xeon).", "PBEsol DFPT Raman tensors and χ⁽²⁾ with their ground state (44 atoms, 32 k-points, 144-point k-mesh for the field's response in a reduced basis, spin-polarised): 2.9 h on 32 vCPUs (Intel Xeon).", "PBEsol DFPT permittivity and Born charges with their ground state (44 atoms, 30 k-points, further k-points of its own for the field's response, spin-polarised): 4.1 min on 16 vCPUs (Intel Xeon).", "PBEsol single point with band energies, 2 runs (44 atoms, 96 k-points, spin-polarised): 49 s (bands at 39 k-points) and 2.5 min (bands at 76 k-points) on 16 vCPUs.", "Together these used 104 vCPU-hours."]}}